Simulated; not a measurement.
{"formula": "Sr4AlNbO8", "space_group": "P2_1/c", "property": "surface energy and band edges", "of": {"face": "(1 0 0)", "termination": "Sr, with O at 0.62 Å beneath it as cut"}, "method": {"name": "r²SCAN on a slab, with HSE06 for the band edges that are marked so", "program": "dft", "known_error": "In our tests on ten faces, ionisation energies were on average 0.4 eV off in HSE06 and 0.8 in r²SCAN, and up to 1.1 and 1.7 too low (MgO), and seven faces' affinities 0.3 and 0.4 eV off on average, and up to 0.9 and 1.2; the surface energy is untested."}, "notes": ["The cut isn't flat, but goes round some atoms.", "The cut breaks 24.4 Sr–O (2.53 to 3.03 Å) bonds per nm², for the two new faces together.", "The slab is bare and stoichiometric. A learned potential (PET-OMat) chose its cut and starting positions, from which r²SCAN relaxed it, with its middle held. A reconstruction may have been missed.", "The remaining notes are on the crystal's structure and ground state.", "In a wide-gap oxide of Ti, V, Nb, Ta, Mo or W, the gap in r²SCAN is typically 0 to 15% below the measured edge of absorption, by our tests."], "values": {"surface_energy_J_per_m2": 0.89, "ionisation_energy_eV": 3.45, "electron_affinity_eV": -0.12, "ionisation_energy_hse06_eV": 4.15, "electron_affinity_hse06_eV": -0.46, "tensile_surface_stress_averaged_over_directions_N_per_m": 0.4, "outer_atoms_move_out_from_slab_middle_A": {"Sr": -0.1}}, "structure": {"cell": {"a": 7.175, "b": 5.821, "c": 19.715, "beta": 97.55}, "sites": [["Sr", "4e", 0.0019, 0.2499, 0.3651], ["Sr", "4e", 0.2115, 0.2205, 0.5463], ["Sr", "4e", 0.3611, 0.7162, 0.7906], ["Sr", "4e", 0.4738, 0.7516, 0.0966], ["Al", "4e", 0.2321, 0.7163, 0.4428], ["Nb", "4e", 0.1609, 0.2406, 0.7111], ["O", "4e", 0.0026, 0.5108, 0.7442], ["O", "4e", 0.049, 0.7099, 0.8747], ["O", "4e", 0.1604, 0.699, 0.0219], ["O", "4e", 0.2526, 0.0844, 0.9431], ["O", "4e", 0.2885, 0.0333, 0.1617], ["O", "4e", 0.2964, 0.5097, 0.1786], ["O", "4e", 0.3212, 0.2239, 0.2948], ["O", "4e", 0.439, 0.6589, 0.9216]], "relaxed_in": "r²SCAN", "starting_structure": "a calculated one from the Materials Project", "slab": {"atoms": 168, "thickness_A": 21.3, "surface_cell": {"a": 5.82, "b": 19.71, "gamma": 90.0}}}, "ground_state": {"method": "r²SCAN", "program": "dft", "energy_above_hull_meV_per_atom": 5, "magnetic_order": "none"}, "notes_on_the_results": {"notes": ["The slab's lowest empty level lies 0.7 eV below the crystal's conduction band. It isn't counted as a state of the face, since it is bound by under 0.7 eV, if at all, and so probably spreads into the vacuum."]}, "run_times": {"this_property": ["The learned potential PET-OMat, first guess at the structure, which DFT may not use (56 atoms): 9 s on 4 vCPUs (Intel Xeon).", "The learned potential PET-OMat, screening and relaxations of candidate slabs, 4 runs: from 4.6 min (at most 128 atoms, 1 face) to 16 min (at most 128 atoms, 9 faces) on 16 vCPUs (AMD EPYC), summing to 39 min.", "r²SCAN relaxation in a fixed cell, 6 runs (cell with vacuum): from 29 s (56 atoms, 9 k-points, 7 steps) to 2.5 min (112 atoms, 9 k-points, 11 steps) on 16 vCPUs (AMD EPYC), summing to 7.3 min.", "r²SCAN single point, 16 runs: from 10 s (56 atoms, 20 k-points) to 6.3 min (224 atoms, 8 k-points, cell with vacuum) on 16 vCPUs (AMD EPYC), summing to 21 min.", "r²SCAN single point (224 atoms, 40 k-points, cell with vacuum): 32 min on 32 vCPUs (Intel Xeon).", "r²SCAN single point with band energies, 5 runs: from 9 s (56 atoms, 8 k-points, bands at 1 k-point) to 4.4 min (168 atoms, 8 k-points, bands at 13 k-points, cell with vacuum) on 16 vCPUs (AMD EPYC), summing to 12 min.", "HSE06 single point with band energies (56 atoms, 8 k-points, bands at 1 k-point): 34 s on 32 vCPUs (AMD EPYC).", "HSE06 single point, 3 runs (cell with vacuum): from 81 s (56 atoms, 6 k-points) to 4.5 min (112 atoms, 3 k-points) on 16 vCPUs (AMD EPYC), summing to 9.8 min.", "Together these used 41 vCPU-hours.", "These runs were for 4 cuts of its faces together."]}}